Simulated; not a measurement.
{"formula": "BaPd2S4", "space_group": "P2_1/m", "property": "vacancy", "of": {"defect": "Ba vacancy", "charge": 0}, "method": {"name": "r²SCAN supercell, relaxed in a fixed cell", "program": "dft", "known_error": "In 25 pure metals the vacancy's energy was 0.3 eV from the measured one on average and up to 1.1 eV off, and five vacancies other than O's in compounds with a gap were 0.2 to 1.1 eV too low; no alloy or metallic compound was checked, and of magnetic compounds only two oxides, whose O vacancies were 0.3 and 0.9 eV too high."}, "notes": ["It is in a supercell of 84 atoms that repeats every 13.4 Å.", "In the compound the chemical potential of Ba is at most its element's, and wherever it is lower, the vacancy costs less by as much.", "Only the neutral defect was calculated, though in a crystal with a gap a charged one may cost less."], "caution": "Some of these results are doubtful; see the notes after them.", "structure": {"cell": {"a": 6.753, "b": 6.82, "c": 7.269, "beta": 110.05}, "sites": [["Ba", "2e", 0.285, 0.25, 0.4945], ["Pd", "2a", 0, 0, 0], ["Pd", "2e", 0.517, 0.25, 0.0109], ["S", "2e", 0.0263, 0.25, 0.7876], ["S", "2e", 0.7964, 0.25, 0.5094], ["S", "4f", 0.3675, 0.0046, 0.1443]], "relaxed_in": "r²SCAN", "starting_structure": "a calculated one from the Materials Project"}, "values": {"formation_energy_with_its_atom_put_in_its_element_eV": 6.89, "the_same_with_no_atom_moved_eV": 7.1, "element_as": "bcc Ba (space group Im-3m)", "change_of_net_moment_muB": null}, "ground_state": {"method": "r²SCAN", "program": "dft", "energy_above_hull_meV_per_atom": 0, "magnetic_order": "none"}, "notes_on_the_results": {"notes": ["Relaxing moves the nearest atoms: 9 S by between 0.06 Å inwards and 0.15 Å outwards; 1 Pd by 0.06 Å inwards.", "It has a moment of 0.83 μB. This cell's electrons don't divide between the spins in whole numbers, as a lone defect's would, so its moment is unsure. The crystal's gap in r²SCAN is 1.07 eV, and the vacancy leaves 2.0 empty states about 0.1 eV above the valence band.", "A learned potential (PET-OMat) gave DFT its first guess, and found no other low minimum by pushing the atoms around this vacancy. Four further starting structures for DFT had a new bond between two of the vacancy's anions. Those gave no clearly lower form. Also relaxed: the same site from a starting structure with bonded anions, 0.30 eV higher (its largest move is S's 1.55 Å and its shortest new contact is S–S at 2.16 Å); the same site from a starting structure with bonded anions, 0.36 eV higher (its largest move is S's 1.35 Å and its shortest new contact is S–S at 2.19 Å). A hybrid might put the form with bonded anions lowest, since a functional without exact exchange favours holes that are spread out. HSE with 34.5% exact exchange and spin–orbit coupling puts the Te–Te pair of CdTe's Cd vacancy 0.52 eV under the tetrahedral form (Kavanagh et al., arXiv:2103.00984).", "The remaining notes are on the crystal's structure and ground state.", "At its size, the gap in r²SCAN is typically 20 to 40% too narrow, by our tests, and can be under half the real one."]}, "run_times": {"this_property": ["The learned potential PET-OMat, relaxations of a supercell with a vacancy (83 atoms, 1 defect position): 45 s on 16 vCPUs (Intel Xeon).", "r²SCAN relaxation in a fixed cell, 9 runs (4 k-points): from 28 s (84 atoms, 5 steps) to 67 s (83 atoms, spin-polarised, 6 steps) on 16 vCPUs (AMD EPYC), summing to 6.9 min.", "r²SCAN single point, 12 runs (83 atoms, spin-polarised): from 33 s (4 k-points) to 63 s (2×2×2 k-mesh) on 16 vCPUs (AMD EPYC), summing to 8.5 min.", "r²SCAN single point, 2 runs (14 atoms): 6 s (24 k-points) and 17 s (48 k-points) on 4 vCPUs (Intel Xeon).", "Together these used 4.3 vCPU-hours.", "Its runs, timed or not, include those on the perfect crystal, but not any shared ones behind its element's energy."]}}